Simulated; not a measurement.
{"series": "added X (11.9 per nm², or 1 for each (1×1) cell of the unreconstructed face), on bare Au(100)", "what_changes": "the halogen X", "about": "These values are gathered from the members' own records, and the series may have further members that aren't given here. A pair of members is compared in the methods that have both. The methods disagree on it if two put it in opposite orders, each by more than any stated margin, and it's otherwise too close to tell if one is within that margin. Signs are counted likewise. A percentage is null where the mean size is within the margin. Agreement between methods doesn't show that they're right.", "quantities": [{"quantity": "the mean energy of 1/2 X₂(g) → X(surface), in eV", "methods_and_checks": ["r²SCAN+rVV10, on the lowest structures that a search on learned potentials and DFT's relaxations found. A mean or a change counts from the starting surface. RPBE and rev-vdW-DF2 are single points on the r²SCAN+rVV10 structures and lattice, and of those only rev-vdW-DF2 has dispersion. The cell keeps the untreated lattice, so a modified layer can be strained. Energies have no zero-point, thermal or spin–orbit terms, and none is a barrier. Against measurements, r²SCAN+rVV10 overbound atoms on metals by a mean 12% of their bonds (28% for halogens), where RPBE erred by 5%, and its shifts of levels were off by 38%. Both missed our marks."], "agreement": {"margin": 0.03, "all methods": {"on_each_pair's_order": {"agree": 5, "disagree": 0, "too_close_to_tell": 1}}, "RPBE against r²SCAN+rVV10": {"on_each_pair's_order": {"agree": 6, "disagree": 0}, "mean_difference": 0.535, "mean_absolute_difference_as_percent_of_the_mean_size": 45.1}, "rev-vdW-DF2 against r²SCAN+rVV10": {"on_each_pair's_order": {"agree": 5, "disagree": 0, "too_close_to_tell": 1}, "mean_difference": 0.168, "mean_absolute_difference_as_percent_of_the_mean_size": 14.1}}}, {"quantity": "the change of the work function, in eV", "methods_and_checks": ["r²SCAN+rVV10, on the lowest structures that a search on learned potentials and DFT's relaxations found. A mean or a change counts from the starting surface. RPBE and rev-vdW-DF2 are single points on the r²SCAN+rVV10 structures and lattice, and of those only rev-vdW-DF2 has dispersion. The cell keeps the untreated lattice, so a modified layer can be strained. Energies have no zero-point, thermal or spin–orbit terms, and none is a barrier. Against measurements, r²SCAN+rVV10 overbound atoms on metals by a mean 12% of their bonds (28% for halogens), where RPBE erred by 5%, and its shifts of levels were off by 38%. Both missed our marks. A rebuilt layer's shift of levels depends on the structure that its search ended in, which all the methods share. In 76 such layers a second search moved it by a mean 22% (0.24 eV) in r²SCAN+rVV10, and by up to 2 eV, with a change of sign. It moved 78 plain overlayers' shifts by a mean 4%, and seven of those by 0.05 to 0.5 eV."], "agreement": {"margin": 0.03, "all methods": {"on_each_pair's_order": {"agree": 5, "disagree": 0, "too_close_to_tell": 1}}, "RPBE against r²SCAN+rVV10": {"on_each_pair's_order": {"agree": 6, "disagree": 0}, "mean_difference": -0.0225, "mean_absolute_difference_as_percent_of_the_mean_size": 2.4}, "rev-vdW-DF2 against r²SCAN+rVV10": {"on_each_pair's_order": {"agree": 5, "disagree": 0, "too_close_to_tell": 1}, "mean_difference": -0.175, "mean_absolute_difference_as_percent_of_the_mean_size": 15.2}}}, {"quantity": "the energy to take off AuX₂(g), in eV"}, {"quantity": "the energy to take off AuX(g), in eV", "methods_and_checks": ["r²SCAN+rVV10. Each value is one local removal from the lowest structure that a search found, with ligands from within 5 Å. What stays behind was only relaxed, so a value is an upper bound, and can jump by several eV between members with the atom that was within reach and how well its hole heals. All the methods share those structures, so their agreement doesn't make such a jump a trend in etching. None has been checked against a measurement. RPBE and rev-vdW-DF2 are single points on the r²SCAN+rVV10 structures and lattice, and of those only rev-vdW-DF2 has dispersion. The cell keeps the untreated lattice, so a modified layer can be strained. Energies have no zero-point, thermal or spin–orbit terms, and none is a barrier."], "agreement": {"margin": 0.03, "all methods": {"on_each_pair's_order": {"agree": 2, "disagree": 2, "too_close_to_tell": 2}}, "RPBE against r²SCAN+rVV10": {"on_each_pair's_order": {"agree": 2, "disagree": 2, "too_close_to_tell": 2}, "mean_difference": -1.86, "mean_absolute_difference_as_percent_of_the_mean_size": 65.0}, "rev-vdW-DF2 against r²SCAN+rVV10": {"on_each_pair's_order": {"agree": 4, "disagree": 0, "too_close_to_tell": 2}, "mean_difference": -0.475, "mean_absolute_difference_as_percent_of_the_mean_size": 16.6}}}, {"quantity": "the energy to take off AuX₃(g), in eV", "methods_and_checks": ["r²SCAN+rVV10. Each value is one local removal from the lowest structure that a search found, with ligands from within 5 Å. What stays behind was only relaxed, so a value is an upper bound, and can jump by several eV between members with the atom that was within reach and how well its hole heals. All the methods share those structures, so their agreement doesn't make such a jump a trend in etching. None has been checked against a measurement. RPBE and rev-vdW-DF2 are single points on the r²SCAN+rVV10 structures and lattice, and of those only rev-vdW-DF2 has dispersion. The cell keeps the untreated lattice, so a modified layer can be strained. Energies have no zero-point, thermal or spin–orbit terms, and none is a barrier."], "agreement": {"margin": 0.03, "all methods": {"on_each_pair's_order": {"agree": 5, "disagree": 0, "too_close_to_tell": 1}}, "RPBE against r²SCAN+rVV10": {"on_each_pair's_order": {"agree": 6, "disagree": 0}, "mean_difference": -1.85, "mean_absolute_difference_as_percent_of_the_mean_size": 71.8}, "rev-vdW-DF2 against r²SCAN+rVV10": {"on_each_pair's_order": {"agree": 5, "disagree": 0, "too_close_to_tell": 1}, "mean_difference": -0.387, "mean_absolute_difference_as_percent_of_the_mean_size": 15.0}}}]}